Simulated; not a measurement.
{"formula": "BaSi7N10", "space_group": "Pc", "property": "point defect", "of": {"defect": "Si on N's site", "site": ["N", "2a", 0.2154, 0.159, 0.3417]}, "method": {"name": "r²SCAN supercell at one k-point, searched from several starting structures in PBEsol, relaxed in VASP, given its energies by single points in our DFT code, corrected for its size, and set against HSE06's band edges", "program": "VASP 6.6.1 for the supercells' structures, with our DFT code for their energies, our DFT code for the band edges and the permittivity, and pydefect 0.10.1 for the correction", "known_error": "This sort of defect wasn't checked systematically, but donors' levels deeper than 0.1 eV were 0.4 eV from measured ones on average, and anion vacancies' 0.6 eV; formation energies were 0.5 eV off for Schottky and Frenkel pairs, nearly all in halides, and a like calculation of neutral oxygen vacancies was 0.8 eV off. All those tests but the oxygen vacancies' had VASP's energies for the supercells, and not our DFT code's. The cells weren't relaxed again in our DFT code, which would usually change the energies only slightly. A capture's relaxation and emission peak are more sensitive to that."}, "notes": ["N₂ is taken as no richer than at 1000 K and 1 bar, and all else is at 0 K.", "The remaining notes are on the crystal's structure and ground state.", "The gap in r²SCAN is typically 20 to 30% too narrow, by our tests."], "values": {"host_band_gap_eV": 5.27, "stable_charges": null, "transition_levels": [{"charges": "+3/+2", "above_valence_band_eV": null, "below_conduction_band_eV": null}, {"charges": "+2/+1", "above_valence_band_eV": null, "below_conduction_band_eV": null}, {"charges": "+1/0", "above_valence_band_eV": null, "below_conduction_band_eV": null}, {"charges": "0/-1", "above_valence_band_eV": 3.15, "below_conduction_band_eV": 2.12}], "formation_energy_with_fermi_level_at_valence_band_top_eV": {"+3": null, "+2": null, "+1": null, "0": 3.94, "-1": 7.08}, "formation_energy_with_fermi_level_in_mid_gap_eV": 3.94, "growth_for_these_energies": {"favours_the_defect": "most", "chemical_potentials_from_elements_at_0_K_eV": {"Si": -0.2, "N": -2.09}, "in_equilibrium_with": ["solid Si₃N₄ from the Materials Project", "solid BaSi₆N₈ from the Materials Project"]}, "opposite_growth": {"chemical_potentials_from_elements_at_0_K_eV": {"Si": -1.71, "N": -1.03}, "in_equilibrium_with": ["N₂ gas at 1000 K and 1 bar", "solid Ba₂Si₅N₈ from the Materials Project"], "adds_to_formation_energy_eV": 2.58}, "unpaired_electrons": {"+3": null, "+2": null, "+1": null, "0": 1, "-1": 0}, "capture_of_a_carrier": {"charge_before": -1, "captures": "hole", "zero_phonon_line_eV": 3.15, "relaxation_energy_eV": 0.62, "mean_phonon_energy_meV": 79, "huang_rhys_factor": null, "classical_barrier_to_nonradiative_capture_eV": null, "emission_peak_if_radiative_eV": 2.53, "emission_width_at_300_K_eV": 0.55}}, "structure": {"cell": {"a": 6.873, "b": 6.718, "c": 9.626, "beta": 106.22}, "sites": [["Ba", "2a", 0.0003, 0.0947, 0.0009], ["Si", "2a", 0.1103, 0.3759, 0.3648], ["Si", "2a", 0.2932, 0.3655, 0.6798], ["Si", "2a", 0.4202, 0.0269, 0.3442], ["Si", "2a", 0.476, 0.3713, 0.9851], ["Si", "2a", 0.603, 0.0276, 0.6563], ["Si", "2a", 0.6635, 0.3814, 0.2888], ["Si", "2a", 0.8508, 0.3939, 0.5996], ["N", "2a", 0.0718, 0.3885, 0.5407], ["N", "2a", 0.2154, 0.159, 0.3417], ["N", "2a", 0.2559, 0.4156, 0.8487], ["N", "2a", 0.3913, 0.1324, 0.6963], ["N", "2a", 0.4616, 0.4629, 0.1487], ["N", "2a", 0.5137, 0.1171, 0.0003], ["N", "2a", 0.6379, 0.1307, 0.307], ["N", "2a", 0.6744, 0.4996, 0.9486], ["N", "2a", 0.8009, 0.1678, 0.6546], ["N", "2a", 0.881, 0.4223, 0.2352]], "relaxed_in": "r²SCAN", "starting_structure": "a calculated one from the Materials Project"}, "ground_state": {"method": "r²SCAN", "program": "our DFT code", "energy_above_hull_meV_per_atom": 0, "magnetic_order": "none"}, "notes_on_the_results": {"notes": ["Charges from +3 to −1 were calculated, in a supercell of 72 atoms whose images lie 9.6 Å apart. There, at one mean-value k-point, away from Γ, VASP relaxed 19 defect structures with PBEsol, and then, with r²SCAN, the best at each charge that the defect held. A relaxation stops, often at its first step in the second functional, once it is predicted to gain under 4 meV more in the first or 8 meV in the second, and that gain is counted. One that runs out of steps may have up to 50 meV left. The size correction (after Kumagai and Oba) uses a static permittivity of 10.6 to 13.8 by axis. Of three sites it is on the one that is lowest at a charge of −1, by 0.82 and 1.78 eV in PBEsol. Its other charges were started only there, and on another site its levels may differ. Of the ten sites that N has, only three were calculated.", "Aligned by the mean electrostatic potential, HSE06's valence-band top lies 0.64 eV below r²SCAN's, and its conduction-band bottom 0.17 eV above r²SCAN's, whose gap is 4.46 eV with the supercell's settings. Unless it is said below, a deep level stays put while those edges move, so its depth changes by that edge's shift.", "The formation energies and levels are from single points in our DFT code with r²SCAN, at the same k-point, on the structures that VASP relaxed: the perfect cell's and the defect's at charges of +3, +2, +1, 0 and −1. The elements' energies are our DFT code's too, as the chemical potentials are. The structures, the spins, the orbitals that decide which states count and the relaxation that follows a capture are VASP's. So are r²SCAN's own gap and band edges above, and the energy by which the perfect crystal traps a carrier, which therefore compares only roughly with the energies here.", "At a charge of −1, it has 2 Si at 2.15 Å and 2 Ba at 3.07 to 3.11 Å, where N had 2 Si at 1.66 Å and 2 Ba at 2.95 to 3.23 Å, and lies 0.7 Å off the site. At a charge of 0, with one unpaired electron and 57% of the atoms' spin on one Si, it has 2 Si at 2.20 Å and 1 Ba at 3.06 Å, where N had 2 Si at 1.66 Å and 1 Ba at 2.95 Å, and lies 0.6 Å off the site. At a charge of +1, it has 1 N at 2.08 Å and 2 Si at 2.20 to 2.23 Å, where N had 2 Si at 1.66 Å, and lies 1.0 Å off the site. At a charge of +2, with one unpaired electron and 56% of the atoms' spin on one Si, it has 1 N at 1.95 Å and 1 Si at 2.37 Å, where N had 2 Si at 1.66 Å (of which 1 Si is now 2.42 Å away), and lies 1.2 Å off the site. At a charge of +3, it has 1 N at 1.81 Å, where N had 2 Si at 1.66 Å (of which 2 Si are now 2.44 to 2.52 Å away), and lies 1.3 Å off the site, and 2 Ba atoms have moved 0.6 to 0.7 Å away from the defect's site.", "At a charge of −1 the defect can capture a hole from the valence-band top, which frees 3.15 eV. The atoms then move, by 2.1 amu^½ Å in mass-weighted distance, and give 0.62 eV to phonons, so the emission peaks at 2.53 eV. Of that relaxation, 0.33 eV is the correction for the cell's size, mostly for the ions' polarisation beyond it. The motion and its forces are only those within the cell. By the forces that set off that motion, the phonons' mean energy is 79 meV. That makes the band 0.52 eV wide at half its height in the cold, and 0.55 eV at 300 K. The classical barrier to capture and the Huang–Rhys factor are too sensitive to the small forces that were left on the initial structure to be given. Any error in HSE06's gap passes into these energies. Stiff modes rule the phonons' mean energy, so a Huang–Rhys factor made from it would be a lower bound. The hole is taken from its band's edge, though by this method it first traps itself in this crystal, by 0.48 eV, which would lower the zero-phonon line by as much. In our tests in GaN, this method's emission peaks were 0.15 to 0.9 eV too low.", "A separate search, for the crystal's doping limits, found this defect lower at a charge of +5, +4, +3 and −3 (for a charged state, that is VASP's energy plus the two codes' difference in this study), though perhaps on another site. So a stable charge or a level may be missing or wrong here.", "The size correction reaches 1.9 eV, so the energy at a charge of +3 is less sure. By this method, the last hole at a charge of +3 is bound hardly more deeply, if at all, than one that traps itself in the perfect crystal, which gains 0.48 eV with its self-interaction avoided. So it may belong or pass to the host, and that charge may not be stable. Only the nearest neighbours are listed, so longer bonds may be left out. HSE06 often makes so wide a gap too narrow, by a few tenths of an eV or, in the widest, by over 2 eV, so levels may lie further from one edge or both than is given, and one just inside the true gap may be missed. The edges' error also passes into the formation energies of charged states, and of those with a shallow or localised carrier.", "With two or more holes, this defect may have a lower structure than the search found, since the atoms around it can then bond or move in more ways than were tried. So the values that this is likeliest to change aren't given, and the others are for the structures that were found.", "At some charges this defect may have a lower structure than the one that is described here, on this site or another. So the values that this is likeliest to change aren't given, and the others are for the structures that were found."]}, "run_times": {"this_property": ["Our DFT code, r²SCAN single point, 7 runs: from 26 s (36 atoms, 24 k-points) to 89 s (72 atoms, 1 k-point, spin-polarised, charged cell) on 4 vCPUs, summing to 5.4 min.", "Our DFT code, HSE06 single point with band energies (36 atoms, 12 k-points, bands at 1 k-point): 98 s on 16 vCPUs (AMD EPYC).", "Our DFT code, r²SCAN single point with band energies (36 atoms, 48 k-points, bands at 4 k-points): 15 s on 16 vCPUs (AMD EPYC).", "Our DFT code, r²SCAN DFPT Γ-point phonons, permittivity and Born charges with their ground state (36 atoms, 24 k-points, further k-points of its own for the field's response): 1.8 min on 16 vCPUs (AMD EPYC).", "pydefect, finite-size charge corrections, 22 runs: 2 to 4 s each on 4 vCPUs (AMD EPYC), summing to 61 s.", "Its runs, timed or not, include those on the perfect crystal, and any on an element, but not those behind its hull of competing phases."]}}